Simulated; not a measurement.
{"formula": "AuGeSe3", "space_group": "C2/m", "property": "orbital make-up of the electronic states", "method": {"name": "r²SCAN+rVV10, with Löwdin's projections of the states", "program": "our DFT code", "known_error": "In our tests on 61 crystals, our DFT code and VASP agreed within 0.05 eV on a centre and 1 point on a share nine times in ten, but another choice of orbitals often changes a share by 10 to 60% of itself, and typically moves a centre by 0.1 eV, or by 0.3 for an early metal's d and 0.7 for a metal's p."}, "notes": ["Our DFT code projects the states on free atoms' orbitals, made orthogonal by Löwdin's method, and our own script averages over energy, so counts and shares are approximate.", "A shell's centre is the mean energy of the middle 80% of its filled states, over all its element's atoms, and its marks are the means around their 10% and 90% points. Its count includes its share of the bonds, so a formally empty shell has one too.", "Energies are from the Fermi level, and states are counted down to −12 eV, or −17 for Ge 4s, Ge 4p and Se 4p. A shell may have gaps between its marks, so its centre is a mean and needn't be a level. Weight in a distant band can pull a mark far out, and the centre too.", "Densities of states are of both spins, and are converged to about 5%, except beside narrow peaks and in dips. Those at the Fermi level are averaged over about 0.1 eV, so beside a steep edge they take in its tail.", "The rest of the states lies in shells that aren't named, such as most elements' outer s, or in no orbital, as between the atoms. Most metals' empty p shells aren't projected on, so their neighbours' counts and shares take in part of that weight.", "These states are calculated without spin–orbit coupling, which would split Au 5d and Se 4p."], "values": {"filled_shells": {"Au 5d": {"electrons_per_atom": 9.5, "centre_eV": -4.58, "lower_mark_eV": -6.2, "upper_mark_eV": -2.8}, "Ge 4s": {"electrons_per_atom": 1.4, "centre_eV": -10.26, "lower_mark_eV": -15.1, "upper_mark_eV": -6.1}, "Ge 4p": {"electrons_per_atom": 2.3, "centre_eV": null, "lower_mark_eV": null, "upper_mark_eV": -2.8}, "Se 4p": {"electrons_per_atom": 4.4, "centre_eV": -3.62, "lower_mark_eV": -6.9, "upper_mark_eV": -1.4}}, "states_at_the_fermi_level_per_eV_per_atom": 0.39, "mean_states_per_eV_per_atom_in_ranges_from_the_fermi_level": {"−1.5 to 0 eV": 0.24, "−0.3 to 0 eV": 0.44, "0 to 0.3 eV": 0.34, "0 to 1.5 eV": 0.31}, "shares_at_the_fermi_level_percent": {"Se 4p": 66, "Au 5d": 22, "Ge 4p": 3, "Ge 4s": 2, "the rest": 6}, "states_at_the_fermi_level_per_eV_per_atom_of_its_element": {"Au 5d": 0.43, "Ge 4s": 0.046, "Ge 4p": 0.066, "Se 4p": 0.43}}, "structure": {"cell": {"a": 13.63, "b": 3.761, "c": 9.907, "beta": 96.22}, "sites": [["Au", "4i", 0.1151, 0, 0.4062], ["Ge", "4i", 0.425, 0, 0.2063], ["Se", "4i", 0.1356, 0, 0.93], ["Se", "4i", 0.3549, 0, 0.4193], ["Se", "4i", 0.3989, 0, 0.7682]], "relaxed_in": "r²SCAN+rVV10", "starting_structure": "a calculated one from the Alexandria database"}, "ground_state": {"method": "r²SCAN+rVV10", "program": "our DFT code", "energy_above_hull_meV_per_atom": 80, "magnetic_order": "none"}, "notes_on_the_results": {"notes": ["Part of Ge 4p lies far down, among the s bands, which pull its lower mark down to −14.0 eV, and can pull its centre too, which comes out at −6.26 eV, so neither is given as a value.", "Within 1.5 eV of the Fermi level the density of states, per eV and atom and averaged over about 0.1 eV, is highest (0.77) at the lower end of that range. Unaveraged, it is under 0.002, as in a gap or a very light band, from about −1.03 to −0.73 eV."]}, "run_times": {"this_property": ["Our DFT code, r²SCAN+rVV10 single point with density of states (10 atoms, 400 k-points, 2,268-point k-mesh for the density of states): 69 s on 16 vCPUs (AMD EPYC)."]}}